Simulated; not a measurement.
{"formula": "TlAlO2", "space_group": "Fd-3m", "property": "elastic stiffness", "method": {"name": "r²SCAN, from the stresses under strains of about 1% with the atoms relaxed, at 0 K", "program": "dft", "known_error": "In our tests of r²SCAN on semiconductors and insulators without moments, the bulk modulus was typically 6% from the measured one (167 crystals), and the shear modulus 4%, mostly too high (57)."}, "notes": ["The constants are the independent ones, in Voigt's notation.", "The first three moduli are a polycrystal's, as Hill's means of Reuss's and Voigt's bounds, and they give the sound speeds and the Debye temperature. The hydrostatic bulk modulus is a single crystal's, in the limit of zero pressure. The minimum conductivity is Cahill's estimate of what vibrations alone would carry in the same solid fully disordered, at high temperature, and isn't the crystal's.", "An elastically stable crystal can still have unstable vibrations.", "The values leave out spin–orbit coupling.", "The remaining notes are on the crystal's structure and ground state.", "A real form can lie above another if it is made at high pressure or temperature. DFT can also misrank two forms, as r²SCAN puts rutile above anatase, and hcp Co above bcc.", "The gap in r²SCAN is typically 20 to 30% too narrow, by our tests.", "With spin–orbit coupling a gap in r²SCAN is usually too narrow, so it needn't be nearer the real one than the gap without."], "caution": "Some of these results are doubtful; see the notes after them.", "values": {"bulk_modulus_GPa": 107, "shear_modulus_GPa": 37.5, "young_modulus_GPa": 101, "poisson_ratio": 0.34, "elastically_stable": true, "elastic_constants_GPa": {"C11": 126, "C12": 96.8, "C44": 68.8}, "density_g_per_cm3": 6.84, "hydrostatic_bulk_modulus_GPa": 107, "bulk_modulus_bounds_GPa": [107, 107], "shear_modulus_bounds_GPa": [27.9, 47.1], "universal_anisotropy_index": 3.5, "bulk_over_shear_modulus": 2.84, "young_moduli_along_x_y_z_GPa": [42.0, 42.0, 42.0], "linear_compressibilities_along_x_y_z_per_TPa": [3.13, 3.13, 3.13], "longitudinal_sound_speed_km_per_s": 4.78, "transverse_sound_speed_km_per_s": 2.34, "mean_sound_speed_km_per_s": 2.63, "debye_temperature_K": 311, "minimum_lattice_thermal_conductivity_W_per_m_K": 0.83}, "structure": {"origin_choice": 2, "cell": {"a": 7.997}, "sites": [["Tl", "8a", 0.125, 0.125, 0.125], ["Al", "8b", 0.375, 0.375, 0.375], ["O", "16d", 0.5, 0.5, 0.5]], "relaxed_in": "r²SCAN", "starting_structure": "a measured one from the Crystallography Open Database"}, "ground_state": {"method": "r²SCAN", "program": "dft", "energy_above_hull_meV_per_atom": 58, "magnetic_order": "none"}, "notes_on_the_results": {"notes": ["The crystal is so anisotropic that its polycrystal's shear modulus, and what follows from that, is only a rough guide.", "The remaining notes are on the crystal's structure and ground state.", "Its volume ends 7% larger than in the measured structure from which it began, which is beyond the usual error.", "The crystal's relaxation began in space group R-3m with 8 atoms in the primitive cell, and ended within 0.03 Å of the higher symmetry of space group Fd-3m.", "The crystal lies 58 meV per atom above another structure of this formula, one from Alexandria in space group R32."]}, "run_times": {"this_property": ["r²SCAN relaxation in a fixed cell for the elastic constants, 5 runs (8 atoms, 5×5×5 k-mesh): from 9 s (1 step) to 21 s (4 steps) on 4 vCPUs (AMD EPYC), summing to 86 s."]}}